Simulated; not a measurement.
{"formula": "RbFeVSe3", "space_group": "P2_1/m", "property": "orbital make-up of the electronic states", "method": {"name": "r²SCAN, with Löwdin's projections of the states", "program": "our DFT code", "known_error": "In our tests on 61 crystals, our DFT code and VASP agreed within 0.05 eV on a centre and 1 point on a share nine times in ten, but another choice of orbitals often changes a share by 10 to 60% of itself, and typically moves a centre by 0.1 eV, or by 0.3 for an early metal's d and 0.7 for a metal's p."}, "notes": ["Our DFT code projects the states on free atoms' orbitals, made orthogonal by Löwdin's method, and our own script averages over energy, so counts and shares are approximate.", "A shell's centre is the mean energy of the middle 80% of its filled states, over all its element's atoms, and its marks are the means around their 10% and 90% points. Its count includes its share of the bonds, so a formally empty shell has one too.", "Energies are from the Fermi level, and states are counted down to −12 eV, or −17 for Rb 4p, V 3d and Se 4p. A shell may have gaps between its marks, so its centre is a mean and needn't be a level. Weight in a distant band can pull a mark far out, and the centre too.", "Densities of states are of both spins, and are converged to about 5%, except beside narrow peaks and in dips. Those at the Fermi level are averaged over about 0.1 eV, so beside a steep edge they take in its tail.", "The empty d shell of Rb isn't projected on, though those of Ca, Sr and Ba are. So the other atoms' figures take in part of that weight, and can read up to about a fifth higher than they would beside one of those three.", "The rest of the states lies in shells that aren't named, such as most elements' outer s, or in no orbital, as between the atoms. Most metals' empty p shells aren't projected on, so their neighbours' counts and shares take in part of that weight.", "These states are calculated without spin–orbit coupling, which would split Rb 4p and Se 4p.", "The remaining notes are on the crystal's structure and ground state.", "Without a U, r²SCAN can turn an insulating sulfide or selenide with moments into a metal, as r²SCAN did GaV₄S₈ in our tests, though most such metals had no gap in HSE06 either.", "r²SCAN can give a metal moments that are too large, or that the real one lacks, and can choose the wrong order."], "values": {"filled_shells": {"Rb 4p": {"electrons_per_atom": 6.0, "centre_eV": -11.65, "lower_mark_eV": -12.1, "upper_mark_eV": -11.5}, "Fe 3d": {"electrons_per_atom": 6.5, "centre_eV": -3.35, "lower_mark_eV": -5.1, "upper_mark_eV": -0.8}, "V 3d": {"electrons_per_atom": 3.7, "centre_eV": -1.78, "lower_mark_eV": -4.5, "upper_mark_eV": -0.4}, "Se 4p": {"electrons_per_atom": 4.8, "centre_eV": -3.04, "lower_mark_eV": -5.0, "upper_mark_eV": -1.1}}, "states_at_the_fermi_level_per_eV_per_atom": 0.22, "mean_states_per_eV_per_atom_in_ranges_from_the_fermi_level": {"−1.5 to 0 eV": 0.63, "−0.3 to 0 eV": 0.27, "0 to 0.3 eV": 0.18, "0 to 1.5 eV": 0.39}, "shares_at_the_fermi_level_percent": {"V 3d": 36, "Fe 3d": 32, "Se 4p": 29, "the rest": 3}, "states_at_the_fermi_level_per_eV_per_atom_of_its_element": {"Fe 3d": 0.42, "V 3d": 0.47, "Se 4p": 0.13}}, "structure": {"cell": {"a": 8.931, "b": 3.75, "c": 10.118, "beta": 118.48}, "sites": [["Rb", "2e", 0.015, 0.25, 0.2486], ["Fe", "2e", 0.5177, 0.25, 0.5993], ["V", "2e", 0.4757, 0.25, 0.155], ["Se", "2e", 0.3386, 0.25, 0.8662], ["Se", "2e", 0.6786, 0.25, 0.4485], ["Se", "2e", 0.7312, 0.25, 0.8561]], "relaxed_in": "r²SCAN", "starting_structure": "a calculated one from the Alexandria database"}, "ground_state": {"method": "r²SCAN", "program": "our DFT code", "energy_above_hull_meV_per_atom": 31, "magnetic_order": "ferrimagnetic"}, "notes_on_the_results": {"notes": ["Within 1.5 eV of the Fermi level the density of states, per eV and atom and averaged over about 0.1 eV, is highest (0.86) at −1.10 eV. Within 1.5 eV of the Fermi level it is lowest (0.14) at +0.15 eV."]}, "run_times": {"this_property": ["Our DFT code, r²SCAN single point with density of states (12 atoms, 200 k-points, 1,152-point k-mesh for the density of states, spin-polarised): 1.8 min on 16 vCPUs (AMD EPYC)."]}}